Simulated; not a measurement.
{"formula": "CaTaRh2", "space_group": "P4/mmm", "property": "surface energy and work function", "of": {"face": "(0 0 1)", "termination": "half a plane of Ca, with Rh at 2.21 Å beneath it as cut"}, "method": {"name": "r²SCAN on a slab", "program": "dft", "known_error": "In our r²SCAN tests, work functions were 0.2 eV too low on average and up to 0.7 (37 faces of 16 crystals), and five elements' mean surface energies within 21% of measurement; compounds' are untested."}, "notes": ["The surface stress is rough: in our test on one face of a metal, it went from 0.8 to 1.9 N/m with the mesh and the thickness.", "The cut leaves half of one plane on each side, and a face that ends in a whole plane can have very different values.", "The cut breaks 40.1 Ca–Rh (3.14 Å) and 20.1 Ca–Ca (3.16 Å) bonds per nm², for the two new faces together.", "The slab is bare and stoichiometric. A learned potential (PET-OMat) chose its cut and starting positions, from which r²SCAN relaxed it. A reconstruction may have been missed, and no other thickness was tried.", "The values leave out spin–orbit coupling."], "values": {"surface_energy_J_per_m2": 0.89, "work_function_eV": 2.07, "tensile_surface_stress_averaged_over_directions_N_per_m": 2.3, "outer_atoms_move_out_from_slab_middle_A": {"Ca": -0.29}}, "structure": {"cell": {"a": 3.157, "c": 7.345}, "sites": [["Ca", "1a", 0, 0, 0], ["Ta", "1b", 0, 0, 0.5], ["Rh", "2h", 0.5, 0.5, 0.3012]], "relaxed_in": "r²SCAN", "starting_structure": "a calculated one from the Alexandria database", "slab": {"atoms": 16, "thickness_A": 14.7, "surface_cell": {"a": 4.46, "b": 4.46, "gamma": 90.0}}}, "ground_state": {"method": "r²SCAN", "program": "dft", "energy_above_hull_meV_per_atom": 0, "magnetic_order": "none"}, "run_times": {"this_property": ["The learned potential PET-OMat, first guess at the structure, which DFT may not use (4 atoms): 11 s on 4 vCPUs (AMD EPYC).", "The learned potential PET-OMat, screening and relaxations of candidate slabs, 3 runs (at most 112 atoms): from 28 s (1 face) to 1.8 min (13 faces) on 16 vCPUs, summing to 2.7 min.", "r²SCAN relaxation in a fixed cell (16 atoms, 81 k-points, cell with vacuum, 5 steps): 56 s on 4 vCPUs (Intel Xeon 6975P-C).", "r²SCAN relaxation in a fixed cell, 3 runs (cell with vacuum): from 31 s (20 atoms, 60 k-points, 5 steps) to 70 s (28 atoms, 48 k-points, 5 steps) on 16 vCPUs (Intel Xeon), summing to 2.5 min.", "r²SCAN single point, 4 runs: from 33 s (8 atoms, 1,521 k-points) to 50 s (4 atoms, 3,024 k-points) on 4 vCPUs (Intel Xeon), summing to 2.7 min.", "r²SCAN single point, 3 runs (cell with vacuum): from 43 s (20 atoms, 144 k-points) to 2.3 min (28 atoms, 108 k-points) on 16 vCPUs (Intel Xeon), summing to 3.9 min.", "Together these used 2.7 vCPU-hours.", "These runs were for 4 cuts of its faces together."]}}